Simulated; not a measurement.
{"property": "core-level binding energies and their shifts (XPS)", "surface": "α-cristobalite SiO₂(101) with 4.9 single silanols per nm²", "species": "What this step leaves on the surface.", "step": "Co-reactant's ligand exchange, on α-cristobalite SiO₂(101) with 4.9 single silanols per nm²: first WF₆ binds at O–H and loses F as HF; and in this step H₂O₂ replaces the grafted group's F with OOH, releasing HF", "equation": "O–WF₅* + H₂O₂ → O–WF₄(OOH)* + HF", "notation": "A star marks what is bound to the surface. The atoms before a grafted atom count the surface's hydrogens that its ligands have taken, and it may be bonded to more.", "molecules": ["WF₆, tungsten hexafluoride", "H₂O₂, hydrogen peroxide", "HF, hydrogen fluoride"], "structure_from": "r²SCAN+rVV10 in our DFT code relaxed it, after a search with a learned potential. In that functional the step's energy is -0.08 eV, where a negative one is downhill. That doesn't show that the step occurs, and the product may have lower forms.", "series": ["Core levels after a step on α-cristobalite SiO₂(101) with 4.9 single silanols per nm²: first MF₆ binds at O–H and loses F as HF; and in this step H₂O₂ replaces the grafted group's F with OOH, releasing HF, changing the central atom M", "Core levels after a step on α-cristobalite SiO₂(101) with 4.9 single silanols per nm²: first WF₆ binds at O–H and loses F as HF; and in this step HY replaces the grafted group's F with Y, releasing HF, changing the molecule HY"], "slab": "The slab was cut from the bulk crystal, with two sheets of tetrahedra. Its lowest layers are held at the bulk's places, and their cut bonds are capped with H. Its top was annealed with the learned potential PET-MAD-S 1.6, and r²SCAN+rVV10 then chose among several forms. Here its cell has 66 O, 32 Si, 16 H, W and 4 F in all, on 1.63 nm², which makes 0.61 of the added species per nm².", "definition": "A binding energy is the energy that takes one electron out of that atom's core shell, with the other electrons relaxed and the nuclei held, as in the main line of an X-ray photoelectron spectrum (XPS). It counts from the clean face's vacuum level, with the substrate's own lines held where they are on the clean face, as spectra are aligned in practice. A measured spectrum counts from the sample's Fermi level, and so lies several eV lower, so it's the distances between the lines here, the substrate's included, that compare with one. A shift is this line less the other, so that a positive one is a higher binding energy. Its initial-state part is the change in the depth of the shell's Kohn–Sham level without a hole, and its final-state part is the rest, which is negative where the hole is better screened. Satellites, multiplets and vibrations are left out.", "method": "Plane-wave PAW DFT in VASP 6.6.1, in r²SCAN, HSE06 and PBEsol, all on that one structure, with a cutoff of 450 eV, real-space projectors, Gaussian smearing of 0.05 eV, the Γ point, and the Coulomb kernel cut off across the vacuum. The PAW files are O, Si_GW, H, W_sv_GW and F. Each energy is the difference of two self-consistent total energies, with and without the hole (ΔSCF). The hole is spherical and has no spin, and the rest of the core is frozen. The runs have no spin. The electron leaves the slab. Our own classical correction turns the thin slab, with a hole in every cell, into a thick solid with one hole. It treats the hole as a charge in a layered dielectric (after Komsa and Pasquarello, Phys. Rev. Lett. 110, 095505, 2013), whose permittivity is the slab's own answer to a field in r²SCAN. With a hole the bands' fillings are held, with few or no empty bands, so VASP's warnings of too few bands and of their order are expected. The energy is minimised until a step gains under 3 meV, or for at most 16 steps (twice, if those still gain over 30), in PBEsol from the ground state's orbitals, and then in each other functional from the last one's. That aims at the state which grows out of the ground state, though where the hole pulls an empty level down, electrons can drift into it. Charges are Bader's, from critic2, and count the hole's own. They're only a rough guide to a shift, since a hole makes its atom's basin swell, and the border between two atoms of one element moves easily. So a species' gain of Bader electrons overstates what the hole draws from the slab, most of all where its atom is bonded to the surface. A bond here is a distance within about 0.4 Å of the sum of two covalent radii.", "scale": "The calculation gives only differences, so each functional is made to match one measured line of each element, which no shift depends on: W 4f7/2 at 31.4 eV from the Fermi level in tungsten (as given by the X-Ray Data Booklet), with HSE06 made to match r²SCAN on a smaller cell of it; F 1s at 694.31 eV in HF gas (as given by Beach, 1985); O 1s at 539.9 eV in H2O gas (as given by Ozaki et al., 2016); Si 2p3/2 at 107.1 eV in SiH4 gas (our estimate from the 107.3 eV that Ozaki et al., 2016 give for Si 2p, which we take for the doublet's centre).", "known_errors": "Our lab check was on OH, water and small molecules on oxides, half of them on TiO₂. r²SCAN missed 14 measured shifts between two lines of one element in one sample by 0.30 eV on average, or 11% of their mean size (HSE06 by 0.31 eV and PBEsol by 0.29 eV), and by 1.1 at most, and had the right sign in 14 of the 14 of 0.2 eV or more. It missed 4 distances between lines of unlike elements by 0.34 eV on average, or 0.16% (HSE06 by 0.26 eV and PBEsol by 0.53 eV), and by 0.5 at most. That met our own marks. It had no case like this one, with such a species on this sort of substrate, so these values' errors may be larger. A transition metal's own line in a compound is less sure: r²SCAN missed 6 measured shifts of Ti, Cr, Fe and Co between gases by 0.45 eV on average, or 18% (HSE06 by 0.30 eV). The scale of W is set in a metallic crystal, and carries over to other materials less well. On such scales r²SCAN's binding energies of gases were off from measurements by -0.1 to +0.1 eV for Sn, -1.2 to -0.3 eV for Ti, -1.1 to -0.3 eV for Cr, +0.3 to +0.4 eV for Fe and +0.2 to +0.9 eV for Co (at most 0.3%), and no other element was tested. A distance between such a line and another element's has that error too, and shifts between like compounds should be surer. On the molecules by which we chose the PAW files, r²SCAN's shifts differed on average from those of all-electron PySCF, whose whole core relaxes, by 0.07 eV for W (1%; 4 molecules; 0.03 eV in the final-state part alone), 0.03 eV for F (3%; 8 molecules; 0.01 eV in the final-state part alone), 0.03 eV for O (2%; 8 molecules; 0.05 eV in the final-state part alone) and 0.18 eV for Si (7%; 6 molecules; 0.11 eV in the final-state part alone). In tests on a few insulators and semiconductors, a line moved by 0.03 eV on average and 0.16 at most with the holes twice as far apart, at the same coverage (21 holes, in PBEsol); by 0.03 eV on average and 0.10 at most with a thicker slab (9 holes, in PBEsol); by 0.01 eV on average and 0.08 at most with a finer k-mesh (15 holes, in PBEsol); by 0.03 eV on average and 0.13 at most with a cutoff of 600 eV and exact projectors (9 holes, in r²SCAN). Between our thin slabs of one compound, the distance of the substrate's own lines from each other varies by up to about 0.4 eV (0.7 in SrTiO₃). No shift of a surface species from a free molecule was checked against measurements, and such a one also has the error of the face's vacuum level. The lines are for this coverage, and include the field of the species in the other cells. In three PBEsol tests outside metals, a quarter of the coverage moved a line by 0.14 to 0.37 eV, or 14 to 27% of the species' change to the vacuum level. A line also depends on its structure: bonds 0.02 Å shorter moved one molecule's Hf 4f by 0.22 eV.", "substrate": {"about": "Its own lines are of a hole on one atom near the clean slab's middle, which is only 4 Å under its outermost atoms, moved by their initial-state shifts to the mean of that element's atoms there.", "binding_energy_eV": {"Si 2p3/2": {"r²SCAN": 108.64, "HSE06": 108.69, "PBEsol": 108.4}, "O 1s": {"r²SCAN": 537.97, "HSE06": 537.95, "PBEsol": 537.94}}, "electronic_permittivity_in_the_slab's_middle_in_r²SCAN": 2.2, "change_of_the_vacuum_level_from_the_clean_face's_in_r²SCAN_eV": 0.48}, "lines": [{"line": "W 4f7/2", "atom": "W1", "which_is": "W in F4HO2W, bonded to 4 F and O, and to O of the surface", "atoms_like_it_with_itself": 1, "bond_lengths_ang": {"F": [1.85, 1.85, 1.87, 1.92], "O": [1.86], "surface O": [1.84]}, "height_over_the_clean_face's_outermost_heavy_atom_ang": 1.8, "doubt": "Its energy was slow to settle, probably as electrons drifted into a level that the hole pulls down. So every functional's value may include some or all of that transfer, and a measured line may be split, or lie higher. The functionals differ by over 1 eV, which is far more than usual.", "binding_energy_eV": {"r²SCAN": 42.88, "HSE06": 43.46, "PBEsol": 42.25}, "shifts": [{"from": "free WF6's W bonded to 6 F", "eV": {"r²SCAN": -2.99, "HSE06": -2.98, "PBEsol": -2.93}, "initial-state_part_in_r²SCAN_eV": -1.51, "final-state_part_in_r²SCAN_eV": -1.48}], "in_r²SCAN": {"bader_charge_without_and_with_the_hole_e": [3.25, 3.08], "species'_gain_of_bader_electrons_with_the_hole": 0.35, "correction_for_the_hole's_images_already_included_eV": 2.21}}, {"line": "F 1s", "atom": "F2", "which_is": "F in F4HO2W, bonded to W", "atoms_like_it_with_itself": 4, "bond_lengths_ang": {"W": [1.92]}, "hydrogen_bonds": ["accepted from O, 1.78 Å from the H", "accepted from O, 2.19 Å from the H"], "height_over_the_clean_face's_outermost_heavy_atom_ang": 1.1, "binding_energy_eV": {"r²SCAN": 691.37, "HSE06": 691.41, "PBEsol": 691.31}, "shifts": [{"from": "free WF6's F bonded to W", "eV": {"r²SCAN": -2.03, "HSE06": -2.04, "PBEsol": -2.03}, "initial-state_part_in_r²SCAN_eV": -1.22, "final-state_part_in_r²SCAN_eV": -0.81}], "in_r²SCAN": {"bader_charge_without_and_with_the_hole_e": [-0.68, 0.02], "species'_gain_of_bader_electrons_with_the_hole": 0.15, "range_of_the_like_atoms'_initial-state_shifts_from_this_one_eV": [-0.03, 0.2], "correction_for_the_hole's_images_already_included_eV": 2.19}}, {"line": "O 1s", "atom": "O3", "which_is": "O in F4HO2W, bonded to O and W", "atoms_like_it_with_itself": 1, "bond_lengths_ang": {"O": [1.39], "W": [1.86]}, "height_over_the_clean_face's_outermost_heavy_atom_ang": 1.4, "doubt": "Its energy was slow to settle, probably as electrons drifted into a level that the hole pulls down. So every functional's value may include some or all of that transfer, and a measured line may be split, or lie higher. ", "binding_energy_eV": {"r²SCAN": 539.45, "HSE06": 539.48, "PBEsol": 539.52}, "shifts": [{"from": "the substrate's own line", "eV": {"r²SCAN": 1.48, "HSE06": 1.53, "PBEsol": 1.58}, "initial-state_part_in_r²SCAN_eV": 2.42, "final-state_part_in_r²SCAN_eV": -0.94}, {"from": "free H2O2's O bonded to H and O", "eV": {"r²SCAN": -1.43, "HSE06": -1.42, "PBEsol": -1.45}, "initial-state_part_in_r²SCAN_eV": 1.38, "final-state_part_in_r²SCAN_eV": -2.81}], "in_r²SCAN": {"bader_charge_without_and_with_the_hole_e": [-0.53, -0.33], "species'_gain_of_bader_electrons_with_the_hole": 0.19, "correction_for_the_hole's_images_already_included_eV": 2.22}}, {"line": "O 1s", "atom": "O4", "which_is": "O in F4HO2W, bonded to H and O", "atoms_like_it_with_itself": 1, "bond_lengths_ang": {"H": [0.99], "O": [1.39]}, "hydrogen_bonds": ["donated to O, 1.74 Å from the H"], "height_over_the_clean_face's_outermost_heavy_atom_ang": 2.1, "doubt": "Its energy was slow to settle, probably as electrons drifted into a level that the hole pulls down. So every functional's value may include some or all of that transfer, and a measured line may be split, or lie higher. ", "binding_energy_eV": {"r²SCAN": 539.67, "HSE06": 539.76, "PBEsol": 539.63}, "shifts": [{"from": "the substrate's own line", "eV": {"r²SCAN": 1.7, "HSE06": 1.81, "PBEsol": 1.69}, "initial-state_part_in_r²SCAN_eV": 1.94, "final-state_part_in_r²SCAN_eV": -0.24}, {"from": "free H2O2's O bonded to H and O", "eV": {"r²SCAN": -1.21, "HSE06": -1.13, "PBEsol": -1.34}, "initial-state_part_in_r²SCAN_eV": 0.9, "final-state_part_in_r²SCAN_eV": -2.11}], "in_r²SCAN": {"bader_charge_without_and_with_the_hole_e": [-0.49, -0.34], "species'_gain_of_bader_electrons_with_the_hole": 0.21, "correction_for_the_hole's_images_already_included_eV": 2.22}}, {"line": "O 1s", "atom": "O5", "which_is": "surface O bonded to Si, and to W of the species", "atoms_like_it_with_itself": 1, "bond_lengths_ang": {"Si": [1.64], "species W": [1.84]}, "height_over_the_clean_face's_outermost_heavy_atom_ang": 0.1, "binding_energy_eV": {"r²SCAN": 538.16, "HSE06": 538.25, "PBEsol": 538.14}, "shifts": [{"from": "the substrate's own line", "eV": {"r²SCAN": 0.19, "HSE06": 0.3, "PBEsol": 0.2}, "initial-state_part_in_r²SCAN_eV": 0.95, "final-state_part_in_r²SCAN_eV": -0.76}], "in_r²SCAN": {"bader_charge_without_and_with_the_hole_e": [-1.29, -0.79], "correction_for_the_hole's_images_already_included_eV": 2.15}}], "agreement_of_the_functionals": {"shifts_whose_sign_they_agree_on": 7, "shifts_whose_sign_they_disagree_on": 0, "their_mean_span": "0.09 eV, or 6% of the shifts' mean size"}, "clean_face's_top_atoms'_binding_energies_in_r²SCAN_eV": ["O bonded to H and Si, 0.3 Å deep: 538.52", "O bonded to 2 Si, 1.3 Å deep: 538.13", "O bonded to 2 Si, 1.9 Å deep: 538.04", "O bonded to 2 Si, 2.9 Å deep: 537.98"], "structure": {"about": "In Å, with z along the outward normal. The atoms with lines are numbered, and the rest of the species and the slab's nearest atoms follow.", "cell_ang": [[12.857, 0.0, 0.0], [-2.052, 12.692, 0.0], [0.0, 0.0, 22.0]], "atoms": ["W1 0.00 0.00 0.00", "F2 -1.19 -1.33 -0.72", "O3 1.52 -0.99 -0.41", "O4 2.18 -1.99 0.29", "O5 0.11 0.76 -1.67", "F -0.01 -0.96 1.58", "F 0.88 1.41 0.81", "F -1.60 0.82 0.51", "H 2.80 -2.31 -0.42", "Si 0.33 1.31 -3.20", "O 3.83 -2.75 -1.75", "H -0.35 -2.63 -1.61", "H -3.02 -0.34 -1.39", "H 3.82 -3.72 -1.79", "O 1.59 2.29 -3.12", "O -1.02 2.10 -3.58", "O 0.53 0.08 -4.22", "O 0.28 -3.22 -2.03", "O -3.37 0.19 -2.11", "Si 4.03 -2.00 -3.19", "O -2.70 -1.88 -3.65", "O 2.72 -1.13 -3.54", "H -3.33 2.95 -1.43"]}, "run_times": ["the ground state of a slab in VASP, in PBEsol and then r²SCAN and then HSE06, with its answer to a field (119 atoms): 1,451 s on 16 vCPUs (AMD EPYC).", "a core hole of a slab in VASP, in PBEsol and then r²SCAN and then HSE06, 5 runs (119 atoms): 809 to 1,069 s each on 16 vCPUs (AMD EPYC, Intel Xeon)."]}